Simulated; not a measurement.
{"formula": "SrPd2SnSi", "space_group": "P4/nmm", "property": "electric field gradients and quadrupole couplings", "method": {"name": "r²SCAN", "program": "our DFT code", "known_error": "In our tests on 74 crystals, 83 quadrupole couplings of various elements lay typically 10% from the measured ones, and within 25% four times in five, though small ones can be far off."}, "notes": ["The gradients are for atoms at rest. Vzz is the tensor's principal value of largest size. A coupling is the size of eQVzz/h, for the isotope's tabulated quadrupole moment Q (Stone, IAEA, INDC(NDS)-0833, 2021). A site's number counts its element's sites in the structure's order.", "Spin–orbit coupling is left out, which can move the gradients at and beside Sn. In our tests it moved some heavy elements' by next to nothing, and Bi's in Bi₂Se₃ by over half."], "caution": "Some of these results are doubtful; see the notes after them.", "structure": {"origin_choice": 2, "cell": {"a": 4.439, "c": 10.477}, "sites": [["Sr", "2c", 0.25, 0.25, 0.2358], ["Pd", "2a", 0.75, 0.25, 0], ["Pd", "2c", 0.25, 0.25, 0.6624], ["Sn", "2b", 0.75, 0.25, 0.5], ["Si", "2c", 0.25, 0.25, 0.893]], "relaxed_in": "r²SCAN", "starting_structure": "a guess, made by putting other elements into another crystal's structure, and relaxing or resizing it with learned potentials"}, "values": {"sites": {"Sr": {"Vzz_1e21_V_per_m2": 2.05, "asymmetry": 0.0, "isotope": "87Sr", "quadrupole_coupling_size_MHz": 15.1, "highest_NQR_line_MHz": 2.51}, "Pd1": {"Vzz_1e21_V_per_m2": 7.87, "asymmetry": 0.0, "Vzz_axis": "along c", "isotope": "105Pd", "quadrupole_coupling_size_MHz": 126, "highest_NQR_line_MHz": 37.7}, "Pd2": {"Vzz_1e21_V_per_m2": -4.74, "asymmetry": 0.0, "Vzz_axis": "along c (towards a neighbouring Si)", "isotope": "105Pd", "quadrupole_coupling_size_MHz": 75.7, "highest_NQR_line_MHz": 22.7}, "Sn": {"Vzz_1e21_V_per_m2": -15.7, "asymmetry": 0.0}, "Si": {"Vzz_1e21_V_per_m2": -1.68, "asymmetry": 0.0}}}, "ground_state": {"method": "r²SCAN", "program": "our DFT code", "energy_above_hull_meV_per_atom": 0, "magnetic_order": "none"}, "notes_on_the_results": {"notes": ["At Pd2, a coarser mesh of k-points changes the gradient by 8%.", "By Löwdin's projections, Pd1's d orbitals hold 9.27 electrons, and dxy + dx²−y² − (dxz + dyz)/2 − dz² is −0.10, with z along the axis of Vzz; Pd2's d orbitals hold 9.34 electrons, and dxy + dx²−y² − (dxz + dyz)/2 − dz² is +0.04, with z along the axis of Vzz. These counts move charge from anions to cations, so they compare only between sites with like neighbours, and to about 0.03 electron. A positive imbalance makes Vzz more positive, but uneven p orbitals, which aren't counted, often outweigh it.", "The gradient at Pd1 and Pd2 is what is left of large parts that cancel. In our repeats of gradients over 0.3 × 10²¹ V/m² that passed our other checks, our DFT code's and VASP's sizes differed by over a quarter at 3 of 36 sites of Pd and 12 of 55 of Pt.", "At Sr, Sn and Si, a coarser mesh of k-points may change the gradient by up to a quarter, or by 0.04 × 10²¹ V/m² where it is small."]}, "run_times": {"this_property": ["Our DFT code, r²SCAN single point with electric field gradients, 2 runs (10 atoms): 9 s (968 k-points) and 18 s (1,960 k-points) on 16 vCPUs (AMD EPYC).", "Our DFT code, r²SCAN single point (10 atoms, 432 k-points): 20 s on 4 vCPUs (AMD EPYC).", "Together these used 8.5 vCPU-minutes."]}}